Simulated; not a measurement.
{"formula": "CaBiO3", "space_group": "R3", "property": "surface energy and band edges", "of": {"face": "(0 0 0 1)", "terminations": ["Bi, with 3 O at 0.96 Å and Ca at 1.76 Å beneath it as cut", "Ca, with 3 O at 0.82 Å and Bi at 1.82 Å beneath it as cut"]}, "method": {"name": "r²SCAN on a slab", "program": "dft"}, "notes": ["The cut breaks 10.2 Bi–O (2.49 Å) and 10.2 Ca–O (2.47 Å) bonds per nm², for the two new faces together.", "The slab's two sides differ, so its energy and stress are their means, and any pair of numbers is in the order of the terminations.", "The slab is bare and stoichiometric. A learned potential (PET-OMat) chose its cut.", "The values leave out spin–orbit coupling.", "The remaining notes are on the crystal's structure and ground state.", "The gap in r²SCAN is typically 20 to 30% too narrow, by our tests."], "caution": "Some of these results are doubtful; see the notes after them.", "structure": {"cell": {"a": 5.818, "c": 15.287}, "sites": [["Ca", "3a", 0, 0, 0], ["Ca", "3a", 0, 0, 0.494], ["Bi", "3a", 0, 0, 0.2181], ["Bi", "3a", 0, 0, 0.7081], ["O", "9b", 0.0443, 0.7081, 0.7734], ["O", "9b", 0.0612, 0.3761, 0.2813]], "relaxed_in": "r²SCAN", "starting_structure": "a calculated one from the Alexandria database", "slab": {"atoms": 40, "thickness_A": 20.4, "surface_cell": {"a": 5.82, "b": 5.82, "gamma": 120.0}}}, "values": {"mean_surface_energy_J_per_m2": null, "ionisation_energy_eV": null, "electron_affinity_eV": null}, "ground_state": {"method": "r²SCAN", "program": "dft", "energy_above_hull_meV_per_atom": 20, "magnetic_order": "none"}, "notes_on_the_results": {"notes": ["As cut, the slab has an electric field inside, from a polar cut or from charge that passes between its sides, and it wasn't relaxed. Another termination of this face needn't have one. Such a field tilts a slab's levels, and makes its energy depend on its thickness. So its figures are unreliable, and none is given as a value.", "The remaining notes are on the crystal's structure and ground state.", "The crystal lies 20 meV per atom above another structure of this formula, one from OQMD in space group R3 too but with its atoms arranged differently."], "on_the_method": {"known_error": "None applies, since it gives no value."}}, "run_times": {"this_property": ["The learned potential PET-OMat, first guess at the structure, which DFT may not use (10 atoms): 9 s on 4 vCPUs (Intel Xeon).", "The learned potential PET-OMat, screening and relaxations of candidate slabs, 6 runs (at most 128 atoms): from 79 s (1 face) to 7.0 min (14 faces) on 16 vCPUs, summing to 15 min.", "r²SCAN single point, 34 runs: from 12 s (40 atoms, 16 k-points, cell with vacuum) to 14 min (90 atoms, 50 k-points, cell with vacuum) on 16 vCPUs (Intel Xeon), summing to 2.1 h.", "r²SCAN single point, 9 runs: from 18 s (10 atoms, 96 k-points) to 41 s (40 atoms, 4 k-points, cell with vacuum) on 4 vCPUs (Intel Xeon), summing to 4.0 min.", "r²SCAN relaxation in a fixed cell, 8 runs (cell with vacuum): from 51 s (40 atoms, 6 k-points, 8 steps) to 20 min (120 atoms, 20 k-points, 13 steps) on 16 vCPUs (Intel Xeon), summing to 40 min.", "r²SCAN single point with band energies (60 atoms, 12 k-points, bands at 20 k-points, cell with vacuum): 3.0 min on 16 vCPUs (Intel Xeon).", "r²SCAN single point with band energies, 2 runs (10 atoms, bands at 1 k-point): 11 s (4×4×4 k-mesh) and 12 s (100 k-points) on 4 vCPUs (Intel Xeon).", "HSE06 single point with band energies (10 atoms, 100 k-points, bands at 3 k-points): 62 s on 16 vCPUs (Intel Xeon).", "HSE06 single point, 2 runs (cell with vacuum): 54 s (40 atoms, 4 k-points) and 9.3 min (60 atoms, 8 k-points) on 16 vCPUs (Intel Xeon).", "Together these used 52 vCPU-hours.", "These runs were for 10 cuts of its faces together."]}}